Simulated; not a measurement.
{"formula": "Rb3OF", "space_group": "C2/c", "property": "effective masses", "method": {"name": "r²SCAN+rVV10 without spin–orbit coupling or phonons, as the bare bands' conductivity masses, averaged over each edge's carriers at 300 K", "program": "The DFT code and BoltzTraP2 26.3.1"}, "notes": ["A carrier's mass is the harmonic mean over directions.", "The distance to the next band is the least at one k-point, among the states within 0.1 eV of the edge.", "A density-of-states mass gives the effective density of states at 300 K, and can lie under the conductivity mass where a band isn't parabolic.", "Values are capped at 50 mₑ. A heavier mass is only rough, and the interpolation's noise can make it far too light."], "caution": "Some of these results are doubtful; see the notes after them.", "values": {"electron_mass_mₑ": 0.53, "electron_masses_by_direction_mₑ": {"at 4° from c": 0.48, "along b": 0.54, "at 4° from the normal to the bc plane": 0.56}, "electron_density_of_states_mass_mₑ": 0.51, "effective_density_of_conduction_states_at_300_K_per_cm3": 9e+18, "conduction_bottom_at": "Γ", "distance_to_the_next_conduction_band_eV": 1.38, "hole_mass_mₑ": 25, "hole_masses_by_direction_mₑ": {"at 2° from c": 16, "along b": 18, "at 2° from the normal to the bc plane": "over 50"}, "hole_density_of_states_mass_mₑ": 16, "effective_density_of_valence_states_at_300_K_per_cm3": 1.5e+21, "valence_top_at": "Γ", "distance_to_the_next_valence_band_eV": 0.0}, "structure": {"cell": {"a": 13.136, "b": 12.153, "c": 7.19, "beta": 97.46}, "sites": [["Rb", "8f", 0.1232, 0.0666, 0.1286], ["Rb", "8f", 0.1258, 0.2331, 0.5761], ["Rb", "8f", 0.1415, 0.4227, 0.1947], ["O", "8f", 0.2428, 0.4202, 0.5358], ["F", "4e", 0, 0.2522, 0.25], ["F", "4e", 0, 0.9049, 0.25]], "relaxed_in": "r²SCAN+rVV10", "starting_structure": "a calculated one from the Alexandria database"}, "ground_state": {"method": "r²SCAN+rVV10", "program": "dft", "energy_above_hull_meV_per_atom": 74, "magnetic_order": "none"}, "notes_on_the_results": {"notes": ["Holes, whose edge lies at Γ: 16.2 mₑ at 2° from c, 17.9 along b and 300 at 2° from the normal to the bc plane, with a harmonic mean of 24.8. Their density-of-states mass, with all bands and valleys, is 15.6 mₑ. At the edge's own wavevector, the next band lies 0.11 eV lower. Among the states within 0.1 eV of the edge, that vertical distance falls to zero.", "The gap of these bands, 0.64 eV, is well under HSE06's with spin–orbit coupling, 1.54, so their edges may be other states than the real ones, or have other shapes.", "The remaining notes are on the crystal's structure and ground state.", "At its size, the gap in r²SCAN+rVV10 is typically 20 to 40% too narrow, by our tests, and can be under half the real one."], "on_the_method": {"known_error": "We have no test on bands as narrow as its holes', whose masses depend strongly on the functional, and whose real carriers often hop as small polarons."}}, "run_times": {"this_property": ["r²SCAN+rVV10 single point with band energies, 5 runs (20 atoms, 48 k-points): from 17 s (bands at 34 k-points) to 58 s (bands at 320 k-points) on 16 vCPUs (Intel Xeon), summing to 2.9 min.", "BoltzTraP2, band interpolation and Boltzmann transport (20 atoms, 13 bands, 252 irreducible k-points): 4 s on 4 vCPUs (Intel Xeon).", "Together these used 46 vCPU-minutes."]}}